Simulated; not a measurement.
{"step": "RhF5* + AlH3F* → RhHF5* + AlH2F*", "face": "Rh(111)", "about": "Part of a network of reactions for the thermal atomic layer deposition of Rh on itself. The slab was cut from the crystal at rev-vdW-DF2's lattice (a = 3.811 Å), and is 6.6 Å thick, with its lowest 50% of atoms held. In rev-vdW-DF2's tests of this slab with Cl, CO and an adatom, a finer k-mesh than the energies' moved an energy of adsorption by up to 0.01 eV (0.6%), a wider cell (where the site was the same) by 0.04 eV (2.1%), and more held layers by 0.06 eV (3.0%), where the percentages are of those energies' mean size. The clean slab has no moment in rev-vdW-DF2, but r²SCAN+rVV10 has a magnetic state that is 3 meV an atom lower, which isn't used.", "method": "Plane-wave PAW DFT in our DFT code. rev-vdW-DF2 made the structures and vibrations, from starts that learned potentials proposed, and r²SCAN+rVV10, optB88-vdW and RPBE are single points on those structures. optB88-vdW is close kin to rev-vdW-DF2, so their agreement shows little, and RPBE has no dispersion, so it binds large fragments too weakly. A star marks what is adsorbed. Each fragment is alone in its cell on a clean face, where a film that grows is crowded and rough. Energies are electronic, with no zero-point energy unless they say so. The slab is Rh64, with its lowest 32 atoms held, in a cell of 1.01 nm² by 25 Å, with a dipole correction. Its k-mesh is 2×2 shifted for structures and 3×3 shifted for energies, which are extrapolated from a Gaussian smearing of 0.2 eV. Each energy had a search for lower electronic states. rev-vdW-DF2's also tested for a magnet, and the other methods have spin only where it found one. Wavenumbers are with the slab held still, so by the reduced mass the stretch of a bond to one of its atoms is too low, by up to about half where that atom is much the lighter. Reactants and products are each at their lowest found, and apart, from runs that aren't among those timed here. Atoms count as bonded within 1.22 times the sum of their covalent radii plus 0.1 Å, and hollows of different stacking aren't told apart.", "search": "The learned potential PET-MAD began 36 scans and 80 guesses with the bonds half made, and refined the lowest. Another learned potential climbed from 32 copies of the lowest tops. DFT tried 1 of the lowest paths, and a lower one may exist. Moves between sites and conformers are taken to be faster than the step. One calculator jumped between all these structures, which is the likely cause of any warning on its trajectory's energy.", "known_errors": ["Against 15 barriers of small molecules on Ru, Rh, Ir and NiAl, derived from measurements (three are those of functionals that match molecular beams, one of them RPBE), the mean absolute error was 0.41 eV (46% of the mean size) in rev-vdW-DF2, 0.50 (55%) in r²SCAN+rVV10, 0.35 (39%) in optB88-vdW and 0.16 (18%) in RPBE. On average rev-vdW-DF2 put the 7 from the gas 0.56 eV (77%) too low, the 5 splittings on the surface 0.29 eV (31%) too low and the 3 recombinations 0.28 eV (22%) too high. In rev-vdW-DF2, 29 differences between them of over 0.2 eV (0.87 on average) were 58% off, and 86% had the right sign. So rev-vdW-DF2 missed our pass mark (0.2 eV and 25%, with differences under 50% off and 85% right in sign). RPBE met it. Trends between faces are barely tested. No measured case had a halogen, a precursor or a large ligand, or was on Mo or a silicide.", "In all 26 whole reactions that were checked against tabulated enthalpies (of metal halides, carbonyls and RuO₄), all four methods put the way from the gaseous precursor to the film too far uphill, by a mean 1.6 to 1.9 eV a molecule (47% to 57% of the mean size). Their spread doesn't show this error, and how it's shared among the steps is unknown.", "A random 162 steps were searched again on PET-MAD alone, about three times as hard and from another seed. In rev-vdW-DF2 its top was over 0.1 eV lower (about 14% of a typical barrier) in 24, and that much higher in 11. Only 10 of the lower ones were converged saddles that lead to the products, and those were at most 0.5 eV lower.", "As a test of the program alone, VASP made r²SCAN+rVV10 single points on the same structures for 1099 steps of smaller fragments without spin. Its barriers differed from our DFT code's by a mean 0.004 eV (0.6% of their mean size), and by at most 0.03."], "outcome": "On the lowest proposed path DFT couldn't converge this step's saddle, so the barrier is only an estimate, which may be too high or too low. The top is no stationary point: DFT relaxed it with its reacting coordinates held where PET-MAD's path was highest, and with springs on any other bond within the adsorbate that was about to part. ", "reaction_energy_eV": {"rev-vdW-DF2": 0.81, "r²SCAN+rVV10": 0.83, "optB88-vdW": 0.83, "RPBE": 0.82, "range": "0.02 eV, 2% of their mean size (0.02 eV without RPBE)", "signs": "agree"}, "in_rev-vdW-DF2": {"apart": {"RhF5*": "Rh to 2 Rh; F to 1 Rh (×4)", "AlH3F*": "Al to 3 Rh; H to 1 Rh (×3)", "AlH2F*": "Al to 3 Rh; H to 1 Rh (×2)", "RhHF5*": "Rh to 2 Rh; F to 1 Rh (×4); H to 3 Rh"}, "at_the_top": {"bonds_to_the_slab_Å": {"Rh1–Rh(s)": [2.72, 2.74, 3.04], "F2–Rh(s)": [2.21], "F3–Rh(s)": [2.09], "Al7–Rh(s)": [2.51, 2.62, 2.9], "F8–Rh(s)": [2.3], "H10–Rh(s)": [1.69, 1.87], "H11–Rh(s)": [1.62]}, "own_bonds_Å": {"Rh1–F2": 2.02, "Rh1–F3": 2.03, "Rh1–F4": 1.94, "Rh1–F5": 2.03, "Rh1–F6": 1.89, "Al7–F8": 1.73, "Al7–H9": 1.57, "Rh1–H10": 1.89, "Al7–H11": 1.89}, "bader_charge_e": -0.86, "bader_charges_e": {"Rh1": 1.45, "F2": -0.56, "F3": -0.56, "F4": -0.57, "F5": -0.57, "F6": -0.49, "Al7": 2.21, "F8": -0.82}, "work_function_eV": {"clean": 5.43, "with_it": 7.1}, "d_band_centre_of_the_bonded_atoms_when_clean_eV": -1.77, "largest_move_of_a_slab_atom_Å": 0.14, "wavenumbers_cm-1": "208i 41 53 69 79 104 106 123 137 157 178 184 206 218 220 248 258 309 322 341 394 403 416 450 516 551 582 637 821 854 1451 1816 1922"}}, "notes": ["Past the top further bonds part, to give RhHF4* + AlF2* + 2 H*, so the path doesn't end at the equation's products, and any backward rate follows only from detailed balance."], "doubts": ["Some of these results are doubtful; see the notes after them."], "notes_on_the_results": {"doubts": ["AlH2F* is 1.18 eV higher in rev-vdW-DF2 in the lowest pose found with no bond past the usual limit."]}, "run_times": ["a search for a fragment's poses with the learned potential PET-MAD (70 atoms): 189 s on 16 vCPUs (AMD EPYC).", "a search for a step's saddles with the learned potential PET-MAD (75 atoms): 3,559 s on 16 vCPUs (Intel Xeon).", "rev-vdW-DF2 search for a saddle and its ends in our DFT code, with the learned potential PET-MAD choosing the steps (75 atoms): 4,873 s on 16 vCPUs (AMD EPYC).", "rev-vdW-DF2 relaxation of a slab in our DFT code (64 atoms): 27 s on 16 vCPUs (AMD EPYC).", "rev-vdW-DF2 single point on a slab in our DFT code, with a search for lower electronic states, 3 runs (64 to 75 atoms): 18 to 293 s each on 16 vCPUs (AMD EPYC).", "r²SCAN+rVV10 single point on a slab in our DFT code, with a search for lower electronic states, 2 runs (64 to 75 atoms): 101 to 154 s each on 16 vCPUs (AMD EPYC).", "optB88-vdW single point on a slab in our DFT code, with a search for lower electronic states, 2 runs (64 to 75 atoms): 40 to 181 s each on 16 vCPUs (AMD EPYC, Intel Xeon).", "RPBE single point on a slab in our DFT code, with a search for lower electronic states, 2 runs (64 to 75 atoms): 29 to 40 s each on 16 vCPUs (AMD EPYC).", "searches for saddles and their ends with a learned potential, and not DFT (75 atoms): 37 s on one shared H100.", "rev-vdW-DF2 force constants of an adsorbate by finite differences in our DFT code, 2 runs (75 atoms): 884 to 1,196 s each on 16 vCPUs (Intel Xeon)."]}